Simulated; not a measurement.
{"formula": "TiAu", "space_group": "P4/nmm", "property": "surface energy and work function", "of": {"face": "(1 0 0)", "termination": "TiAu, with TiAu at 1.66 Å beneath it as cut"}, "method": {"name": "r²SCAN on a slab", "program": "dft", "known_error": "In our r²SCAN tests, work functions were 0.2 eV too low on average and up to 0.7 (37 faces of 16 crystals), and five elements' mean surface energies within 21% of measurement; compounds' are untested."}, "notes": ["The surface stress is rough: in our test on one face of a metal, it went from 0.8 to 1.9 N/m with the mesh and the thickness.", "The slab is bare and stoichiometric. A learned potential (PET-OMat) chose its cut and starting positions, from which r²SCAN relaxed it. A reconstruction may have been missed, and no other thickness was tried.", "The values leave out spin–orbit coupling.", "The remaining notes are on the crystal's structure and ground state.", "A real form can lie above another if it is made at high pressure or temperature. DFT can also misrank two forms, as r²SCAN puts rutile above anatase, and hcp Co above bcc."], "caution": "The crystal's structure or ground state is in some doubt; see the notes after the results.", "values": {"surface_energy_J_per_m2": 2.01, "work_function_eV": 3.73, "tensile_surface_stress_averaged_over_directions_N_per_m": 1.6, "outer_atoms_move_out_from_slab_middle_A": {"Ti": -0.17, "Au": 0.0}}, "structure": {"origin_choice": 2, "cell": {"a": 3.326, "c": 6.085}, "sites": [["Ti", "2c", 0.25, 0.25, 0.136], ["Au", "2c", 0.25, 0.25, 0.6395]], "relaxed_in": "r²SCAN", "starting_structure": "a calculated one from the Materials Project", "slab": {"atoms": 20, "thickness_A": 16.6, "surface_cell": {"a": 3.33, "b": 6.08, "gamma": 90.0}}}, "ground_state": {"method": "r²SCAN", "program": "dft", "energy_above_hull_meV_per_atom": 6, "magnetic_order": "none"}, "notes_on_the_results": {"notes": ["The cut breaks 19.8 Ti–Au (2.72 Å), 19.8 Ti–Ti (2.88 to 3.33 Å) and 9.9 Au–Au (2.90 Å) bonds per nm², for the two new faces together.", "Another cut of this face gives 2.04 J/m².", "The remaining notes are on the crystal's structure and ground state.", "The crystal lies 6 meV per atom above another structure of this formula, one from the Materials Project in space group Pmma."]}, "run_times": {"this_property": ["The learned potential PET-OMat, first guess at the structure, which DFT may not use (4 atoms): 5 s on 4 vCPUs (AMD EPYC).", "The learned potential PET-OMat, screening and relaxations of candidate slabs, 3 runs (at most 112 atoms): from 22 s (1 face) to 73 s (14 faces) on 16 vCPUs (Intel Xeon), summing to 2.1 min.", "r²SCAN relaxation in a fixed cell, 4 runs (cell with vacuum): from 8 s (12 atoms, 121 k-points, 4 steps) to 93 s (40 atoms, 33 k-points, 5 steps) on 16 vCPUs (AMD EPYC), summing to 2.6 min.", "r²SCAN single point, 5 runs: from 7 s (4 atoms, 3,179 k-points) to 27 s (4 atoms, 3,128 k-points) on 4 vCPUs (AMD EPYC), summing to 88 s.", "r²SCAN single point, 3 runs (cell with vacuum): from 26 s (20 atoms, 153 k-points) to 1.9 min (40 atoms, 85 k-points) on 16 vCPUs (AMD EPYC), summing to 2.8 min.", "Together these used 2.1 vCPU-hours.", "These runs were for 4 cuts of its faces together."]}}